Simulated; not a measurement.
{"formula": "Ca2Pt7CuP3", "space_group": "I-4m2", "property": "electric field gradients and quadrupole couplings", "method": {"name": "r²SCAN", "program": "dft", "known_error": "In our tests on 74 crystals, 83 quadrupole couplings of various elements lay typically 10% from the measured ones, and within 25% four times in five, though small ones can be far off."}, "notes": ["The gradients are for atoms at rest. Vzz is the tensor's principal value of largest size. A coupling is the size of eQVzz/h, for the isotope's tabulated quadrupole moment Q (Stone, IAEA, INDC(NDS)-0833, 2021). A site's number counts its element's sites in the structure's order.", "Spin–orbit coupling is left out, which can move the gradients at and beside Pt. In our tests it moved some heavy elements' by next to nothing, and Bi's in Bi₂Se₃ by over half."], "caution": "Some of these results are doubtful; see the notes after them.", "values": {"sites": {"Ca": {"Vzz_1e21_V_per_m2": 0.48, "asymmetry": 0.28, "isotope": "43Ca", "quadrupole_coupling_size_MHz": 0.478, "highest_NQR_line_MHz": 0.102}, "Pt1": {"Vzz_1e21_V_per_m2": null}, "Pt2": {"Vzz_1e21_V_per_m2": null}, "Pt3": {"Vzz_1e21_V_per_m2": null}, "Pt4": {"Vzz_1e21_V_per_m2": null}, "Cu": {"Vzz_1e21_V_per_m2": 1.13, "asymmetry": 0.0, "Vzz_axis": "along c", "isotope": "63Cu", "quadrupole_coupling_size_MHz": 6.0, "highest_NQR_line_MHz": 3.0}, "P1": {"Vzz_1e21_V_per_m2": 3.5, "asymmetry": 0.0}, "P2": {"Vzz_1e21_V_per_m2": -1.4, "asymmetry": 0.6}}}, "structure": {"cell": {"a": 4.034, "c": 26.475}, "sites": [["Ca", "4e", 0, 0, 0.3359], ["Pt", "2a", 0, 0, 0], ["Pt", "4e", 0, 0, 0.2069], ["Pt", "4f", 0, 0.5, 0.0719], ["Pt", "4f", 0, 0.5, 0.5729], ["Cu", "2b", 0, 0, 0.5], ["P", "2c", 0, 0.5, 0.25], ["P", "4e", 0, 0, 0.1209]], "relaxed_in": "r²SCAN", "starting_structure": "a calculated one, made by putting other elements into a structure from the Materials Project or the Crystallography Open Database and relaxing it with the learned potential PET-OMat"}, "ground_state": {"method": "r²SCAN", "program": "dft", "energy_above_hull_meV_per_atom": 7, "magnetic_order": "none"}, "notes_on_the_results": {"notes": ["In 10²¹ V/m², Vzz comes out as +2.71 (asymmetry 0.00) at Pt1, +42.9 (asymmetry 0.64) at Pt2, −3.46 (asymmetry 0.08) at Pt3 and −4.64 (asymmetry 0.99) at Pt4. That isn't given as a value, since it's what is left of large parts that cancel, on which our codes have disagreed.", "At Cu, a coarser mesh of k-points changes the gradient by 6%.", "By Löwdin's projections, Cu's d orbitals hold 9.78 electrons, and dxy + dx²−y² − (dxz + dyz)/2 − dz² is +0.02, with z along the axis of Vzz. These counts move charge from anions to cations, so they compare only between sites with like neighbours, and to about 0.03 electron. A positive imbalance makes Vzz more positive, but uneven p orbitals, which aren't counted, often outweigh it.", "At Ca, P1 and P2, a coarser mesh of k-points may change the gradient by up to a quarter, or by 0.04 × 10²¹ V/m² where it is small.", "Where the asymmetry is near 1, Vzz's sign and axis say little."]}, "run_times": {"this_property": ["r²SCAN single point with electric field gradients (13 atoms, 1,024 k-points): 31 s on 16 vCPUs (AMD EPYC).", "r²SCAN single point with electric field gradients (13 atoms, 400 k-points): 42 s on 4 vCPUs (AMD EPYC).", "r²SCAN single point (13 atoms, 400 k-points): 56 s on 4 vCPUs (AMD EPYC).", "Together these used 15 vCPU-minutes."]}}